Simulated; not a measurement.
{"formula": "Au8Al2Ge", "space_group": "C2/m", "property": "electric field gradients and quadrupole couplings", "method": {"name": "r²SCAN", "program": "dft", "known_error": "These runs use's own PAW data, which differ from the ground state's."}, "notes": ["The gradients are for atoms at rest. Vzz is the tensor's principal value of largest size. A coupling is the size of eQVzz/h, for the isotope's tabulated quadrupole moment Q (Stone, IAEA, INDC(NDS)-0833, 2021). A site's number counts its element's sites in the structure's order.", "Spin–orbit coupling is left out, which can move the gradients at and beside Au. In our tests it moved some heavy elements' by next to nothing, and Bi's in Bi₂Se₃ by over half."], "caution": "Some of these results are doubtful; see the notes after them.", "structure": {"cell": {"a": 14.933, "b": 3.996, "c": 6.577, "beta": 104.16}, "sites": [["Au", "4i", 0.0989, 0, 0.4792], ["Au", "4i", 0.1733, 0, 0.9439], ["Au", "4i", 0.3275, 0, 0.7347], ["Au", "4i", 0.4658, 0, 0.2552], ["Al", "4i", 0.2937, 0, 0.3224], ["Ge", "2a", 0, 0, 0]], "relaxed_in": "r²SCAN", "starting_structure": "a calculated one from the Alexandria database"}, "values": {"sites": {"Au1": {"Vzz_1e21_V_per_m2": 6.95, "asymmetry": 0.27, "Vzz_axis": "at 48° to its shortest bond (to Al)", "isotope": "197Au", "quadrupole_coupling_size_MHz": 91.9, "highest_NQR_line_MHz": 46.5}, "Au2": {"Vzz_1e21_V_per_m2": -2.87, "asymmetry": 0.71, "Vzz_axis": "towards a neighbouring Au", "isotope": "197Au", "quadrupole_coupling_size_MHz": 37.9, "highest_NQR_line_MHz": 20.5}, "Au3": {"Vzz_1e21_V_per_m2": 16.5, "asymmetry": 0.57, "Vzz_axis": "at 46° to its shortest bond (to Al)", "isotope": "197Au", "quadrupole_coupling_size_MHz": 219, "highest_NQR_line_MHz": 115}, "Au4": {"Vzz_1e21_V_per_m2": 4.63, "asymmetry": 0.41, "Vzz_axis": "at 60° to its shortest bond (to Al)", "isotope": "197Au", "quadrupole_coupling_size_MHz": 61.2, "highest_NQR_line_MHz": 31.4}, "Al": {"Vzz_1e21_V_per_m2": 1.48, "asymmetry": 0.7, "isotope": "27Al", "quadrupole_coupling_size_MHz": 5.24, "highest_NQR_line_MHz": 1.46}, "Ge": {"Vzz_1e21_V_per_m2": 7.57, "asymmetry": 0.22, "isotope": "73Ge", "quadrupole_coupling_size_MHz": 35.9, "highest_NQR_line_MHz": 5.96}}}, "ground_state": {"method": "r²SCAN", "program": "dft", "energy_above_hull_meV_per_atom": 70, "magnetic_order": "none"}, "notes_on_the_results": {"notes": ["At Au2, a coarser mesh of k-points changes the gradient by 10%.", "By Löwdin's projections in the DFT code, Au1's d orbitals hold 9.70 electrons, and dxy + dx²−y² − (dxz + dyz)/2 − dz² is 0.00, with z along the axis of Vzz; Au3's d orbitals hold 9.66 electrons, and dxy + dx²−y² − (dxz + dyz)/2 − dz² is −0.02, with z along the axis of Vzz; Au4's d orbitals hold 9.69 electrons, and dxy + dx²−y² − (dxz + dyz)/2 − dz² is −0.01, with z along the axis of Vzz. These counts move charge from anions to cations, so they compare only between sites with like neighbours, and to about 0.03 electron. A positive imbalance makes Vzz more positive, but uneven p orbitals, which aren't counted, often outweigh it.", "The gradient at Au1, Au2, Au3 and Au4 is less sure than the known error says. Those of linear gold(I) were 11 to 38% too small, and those of square-planar gold(III) up to 1.9 mm/s off, most of all where the measured one is near zero.", "At Al and Ge, a coarser mesh of k-points may change the gradient by up to a quarter, or by 0.04 × 10²¹ V/m² where it is small."]}, "run_times": {"this_property": ["r²SCAN single point with electric field gradients (11 atoms, 1,080 k-points): 28 s on 16 vCPUs (Intel Xeon).", "r²SCAN single point with electric field gradients on a coarser k-mesh as a check (11 atoms, 540 k-points): 29 s on 4 vCPUs (Intel Xeon).", "r²SCAN single point (11 atoms, 540 k-points): 18 s on 16 vCPUs (AMD EPYC).", "Together these used 14 vCPU-minutes."]}}